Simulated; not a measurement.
{"formula": "C16H14O5", "space_group": "P-1", "property": "electric field gradients and quadrupole couplings", "method": {"name": "r²SCAN+rVV10", "program": "dft", "known_error": "In our tests on 74 crystals, 83 quadrupole couplings of various elements lay typically 10% from the measured ones, and within 25% four times in five, though small ones can be far off."}, "notes": ["The gradients are for atoms at rest. Vzz is the tensor's principal value of largest size. A coupling is the size of eQVzz/h, for the isotope's tabulated quadrupole moment Q (Stone, IAEA, INDC(NDS)-0833, 2021). A site's number counts its element's sites in the structure's order.", "Our tests had no ²H. Where water or a CH₃, NH₃ or NH₄ group turns, a measured coupling is an average, and can be far smaller."], "caution": "Some of these results are doubtful; see the notes after them.", "structure": {"cell": {"a": 5.252, "b": 11.132, "c": 11.495, "alpha": 72.7, "beta": 84.35, "gamma": 79}, "sites": [["C", "2i", 0.0165, 0.1209, 0.2278], ["C", "2i", 0.0425, 0.428, 0.7057], ["C", "2i", 0.0939, 0.3123, 0.4173], ["C", "2i", 0.1025, 0.2941, 0.7718], ["C", "2i", 0.1296, 0.2035, 0.1324], ["C", "2i", 0.1454, 0.6197, 0.5566], ["C", "2i", 0.1922, 0.6086, 0.8988], ["C", "2i", 0.1973, 0.502, 0.2686], ["C", "2i", 0.1931, 0.9941, 0.2609], ["C", "2i", 0.2134, 0.4916, 0.6172], ["C", "2i", 0.2648, 0.3732, 0.3293], ["C", "2i", 0.3018, 0.9327, 0.6087], ["C", "2i", 0.3226, 0.2127, 0.7589], ["C", "2i", 0.363, 0.0822, 0.8318], ["C", "2i", 0.3859, 0.1367, 0.0999], ["C", "2i", 0.4194, 0.0064, 0.1771], ["H", "2i", 0.0461, 0.7427, 0.1616], ["H", "2i", 0.1431, 0.2122, 0.4671], ["H", "2i", 0.183, 0.9334, 0.5358], ["H", "2i", 0.196, 0.6084, 0.804], ["H", "2i", 0.2049, 0.5116, 0.9583], ["H", "2i", 0.2271, 0.9548, 0.9585], ["H", "2i", 0.2763, 0.6692, 0.4882], ["H", "2i", 0.296, 0.0288, 0.6147], ["H", "2i", 0.3303, 0.5505, 0.2002], ["H", "2i", 0.3481, 0.6531, 0.9147], ["H", "2i", 0.4005, 0.4401, 0.5964], ["H", "2i", 0.4506, 0.321, 0.3079], ["H", "2i", 0.4805, 0.241, 0.6948], ["H", "2i", 0.5005, 0.889, 0.5926], ["O", "2i", 0.0552, 0.3238, 0.0689], ["O", "2i", 0.1502, 0.9008, 0.3446], ["O", "2i", 0.1743, 0.0465, 0.9147], ["O", "2i", 0.2201, 0.8508, 0.723], ["O", "2i", 0.4562, 0.8148, 0.9789]], "relaxed_in": "r²SCAN+rVV10", "starting_structure": "a measured one from the Crystallography Open Database"}, "values": {"sites": {"C1": {"Vzz_1e21_V_per_m2": -2.62, "asymmetry": 0.56}, "C2": {"Vzz_1e21_V_per_m2": 2.8, "asymmetry": 0.24}, "C3": {"Vzz_1e21_V_per_m2": 3.1, "asymmetry": 0.15}, "C4": {"Vzz_1e21_V_per_m2": 3.78, "asymmetry": 0.28}, "C5": {"Vzz_1e21_V_per_m2": -2.77, "asymmetry": 0.25}, "C6": {"Vzz_1e21_V_per_m2": 3.11, "asymmetry": 0.1}, "C7": {"Vzz_1e21_V_per_m2": 5.39, "asymmetry": 0.06}, "C8": {"Vzz_1e21_V_per_m2": 2.96, "asymmetry": 0.23}, "C9": {"Vzz_1e21_V_per_m2": 3.92, "asymmetry": 0.22}, "C10": {"Vzz_1e21_V_per_m2": 2.9, "asymmetry": 0.17}, "C11": {"Vzz_1e21_V_per_m2": 3.09, "asymmetry": 0.06}, "C12": {"Vzz_1e21_V_per_m2": 5.08, "asymmetry": 0.05}, "C13": {"Vzz_1e21_V_per_m2": 2.16, "asymmetry": 0.62}, "C14": {"Vzz_1e21_V_per_m2": -3.83, "asymmetry": 0.46}, "C15": {"Vzz_1e21_V_per_m2": 4.16, "asymmetry": 0.31}, "C16": {"Vzz_1e21_V_per_m2": 0.197, "asymmetry": 0.83}, "H1": {"Vzz_1e21_V_per_m2": 2.76, "asymmetry": 0.06, "isotope": "2H", "quadrupole_coupling_size_MHz": 0.191, "highest_NQR_line_MHz": 0.146}, "H2": {"Vzz_1e21_V_per_m2": 2.91, "asymmetry": 0.06, "isotope": "2H", "quadrupole_coupling_size_MHz": 0.201, "highest_NQR_line_MHz": 0.154}, "H3": {"Vzz_1e21_V_per_m2": 2.67, "asymmetry": 0.1, "isotope": "2H", "quadrupole_coupling_size_MHz": 0.184, "highest_NQR_line_MHz": 0.143}, "H4": {"Vzz_1e21_V_per_m2": 2.73, "asymmetry": 0.1, "isotope": "2H", "quadrupole_coupling_size_MHz": 0.189, "highest_NQR_line_MHz": 0.146}, "H5": {"Vzz_1e21_V_per_m2": 2.71, "asymmetry": 0.11, "isotope": "2H", "quadrupole_coupling_size_MHz": 0.187, "highest_NQR_line_MHz": 0.146}, "H6": {"Vzz_1e21_V_per_m2": 2.92, "asymmetry": 0.15, "isotope": "2H", "quadrupole_coupling_size_MHz": 0.202, "highest_NQR_line_MHz": 0.159}, "H7": {"Vzz_1e21_V_per_m2": 2.9, "asymmetry": 0.05, "isotope": "2H", "quadrupole_coupling_size_MHz": 0.2, "highest_NQR_line_MHz": 0.153}, "H8": {"Vzz_1e21_V_per_m2": 2.75, "asymmetry": 0.11, "isotope": "2H", "quadrupole_coupling_size_MHz": 0.19, "highest_NQR_line_MHz": 0.148}, "H9": {"Vzz_1e21_V_per_m2": 2.82, "asymmetry": 0.07, "isotope": "2H", "quadrupole_coupling_size_MHz": 0.195, "highest_NQR_line_MHz": 0.15}, "H10": {"Vzz_1e21_V_per_m2": 2.67, "asymmetry": 0.09, "isotope": "2H", "quadrupole_coupling_size_MHz": 0.184, "highest_NQR_line_MHz": 0.142}, "H11": {"Vzz_1e21_V_per_m2": 2.92, "asymmetry": 0.07, "isotope": "2H", "quadrupole_coupling_size_MHz": 0.202, "highest_NQR_line_MHz": 0.155}, "H12": {"Vzz_1e21_V_per_m2": 2.85, "asymmetry": 0.07, "isotope": "2H", "quadrupole_coupling_size_MHz": 0.197, "highest_NQR_line_MHz": 0.151}, "H13": {"Vzz_1e21_V_per_m2": 2.86, "asymmetry": 0.07, "isotope": "2H", "quadrupole_coupling_size_MHz": 0.198, "highest_NQR_line_MHz": 0.152}, "H14": {"Vzz_1e21_V_per_m2": 2.81, "asymmetry": 0.11, "isotope": "2H", "quadrupole_coupling_size_MHz": 0.194, "highest_NQR_line_MHz": 0.151}, "O1": {"Vzz_1e21_V_per_m2": 16.8, "asymmetry": 0.54, "Vzz_axis": "at 29° to its shortest bond (to C)", "isotope": "17O", "quadrupole_coupling_size_MHz": 10.4, "highest_NQR_line_MHz": 2.96}, "O2": {"Vzz_1e21_V_per_m2": -17.0, "asymmetry": 0.09, "Vzz_axis": "at 89° to its shortest bond (to C)", "isotope": "17O", "quadrupole_coupling_size_MHz": 10.5, "highest_NQR_line_MHz": 3.16}, "O3": {"Vzz_1e21_V_per_m2": 13.5, "asymmetry": 0.49, "Vzz_axis": "at 48° to the line to its nearest atom, an H", "isotope": "17O", "quadrupole_coupling_size_MHz": 8.34, "highest_NQR_line_MHz": 2.4}, "O4": {"Vzz_1e21_V_per_m2": 17.6, "asymmetry": 0.61, "Vzz_axis": "at 29° to its shortest bond (to C)", "isotope": "17O", "quadrupole_coupling_size_MHz": 10.9, "highest_NQR_line_MHz": 3.07}, "O5": {"Vzz_1e21_V_per_m2": -15.1, "asymmetry": 0.07, "Vzz_axis": "at 87° to its shortest bond (to C)", "isotope": "17O", "quadrupole_coupling_size_MHz": 9.33, "highest_NQR_line_MHz": 2.8}}}, "ground_state": {"method": "r²SCAN+rVV10", "program": "dft", "energy_above_hull_meV_per_atom": 265, "magnetic_order": "none"}, "notes_on_the_results": {"notes": ["By Löwdin's projections, O1's p orbital along the axis of Vzz holds 1.26 electrons, and the two across it 1.71 each on average; O2's p orbital along the axis of Vzz holds 1.84 electrons, and the two across it 1.45 each on average; O4's p orbital along the axis of Vzz holds 1.25 electrons, and the two across it 1.72 each on average. These counts move charge from anions to cations, so they compare only between sites with like neighbours, and to about 0.03 electron. In our tests such counts followed large changes of a gradient, but not always those of about 10%.", "Where the asymmetry is near 1, Vzz's sign and axis say little.", "The remaining notes are on the crystal's structure and ground state.", "In our tests on crystals of molecules, so narrow a gap in r²SCAN+rVV10 was typically 25 to 40% narrower than HSE06's, which may itself be too narrow."]}, "run_times": {"this_property": ["r²SCAN+rVV10 single point with electric field gradients (70 atoms, 72 k-points): 19 s on 16 vCPUs (AMD EPYC).", "r²SCAN+rVV10 single point (70 atoms, 72 k-points): 36 s on 16 vCPUs (AMD EPYC).", "Together these used 15 vCPU-minutes."]}}